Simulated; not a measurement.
{"formula": "Rb2KSbS4", "space_group": "I-42m", "property": "electric field gradients and quadrupole couplings", "method": {"name": "r²SCAN+rVV10", "program": "dft", "known_error": "In our tests on 74 crystals, 83 quadrupole couplings of various elements lay typically 10% from the measured ones, and within 25% four times in five, though small ones can be far off."}, "notes": ["The gradients are for atoms at rest. Vzz is the tensor's principal value of largest size. A coupling is the size of eQVzz/h, for the isotope's tabulated quadrupole moment Q (Stone, IAEA, INDC(NDS)-0833, 2021).", "Spin–orbit coupling is left out, which can move the gradients at and beside Sb. In our tests it moved some heavy elements' by next to nothing, and Bi's in Bi₂Se₃ by over half.", "The remaining notes are on the crystal's structure and ground state.", "The gap in r²SCAN+rVV10 is typically 20 to 30% too narrow, by our tests."], "values": {"sites": {"Rb": {"Vzz_1e21_V_per_m2": -7.28, "asymmetry": 0.19, "isotope": "87Rb", "quadrupole_coupling_size_MHz": 23.5, "highest_NQR_line_MHz": 11.8}, "K": {"Vzz_1e21_V_per_m2": -3.15, "asymmetry": 0.0, "isotope": "39K", "quadrupole_coupling_size_MHz": 4.6, "highest_NQR_line_MHz": 2.3}, "Sb": {"Vzz_1e21_V_per_m2": -0.39, "asymmetry": 0.0, "Vzz_axis": "along c", "isotope": "121Sb", "quadrupole_coupling_size_MHz": 5.17, "highest_NQR_line_MHz": 1.55}, "S": {"Vzz_1e21_V_per_m2": 20.2, "asymmetry": 0.01, "isotope": "33S", "quadrupole_coupling_size_MHz": 33.9, "highest_NQR_line_MHz": 16.9}}}, "structure": {"cell": {"a": 7.947, "c": 7.68}, "sites": [["Rb", "4c", 0, 0.5, 0], ["K", "2a", 0, 0, 0], ["Sb", "2b", 0, 0, 0.5], ["S", "8i", 0.1703, 0.1703, 0.3203]], "relaxed_in": "r²SCAN+rVV10", "starting_structure": "a calculated one from the Alexandria database"}, "ground_state": {"method": "r²SCAN+rVV10", "program": "dft", "energy_above_hull_meV_per_atom": 17, "magnetic_order": "none"}, "notes_on_the_results": {"notes": ["By Löwdin's projections, Sb's p orbital along the axis of Vzz holds 0.84 electrons, and the two across it 0.84 each on average. These counts move charge from anions to cations, so they compare only between sites with like neighbours, and to about 0.03 electron. In our tests an imbalance of under 0.2 electron followed the gradient poorly."]}, "run_times": {"this_property": ["r²SCAN+rVV10 single point with electric field gradients (8 atoms, 192 k-points): 31 s on 4 vCPUs (Intel Xeon).", "r²SCAN+rVV10 single point (8 atoms, 192 k-points): 26 s on 4 vCPUs (Intel Xeon).", "Together these used 3.8 vCPU-minutes."]}}